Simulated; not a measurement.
{"material": "amorphous Ta₇₉Si₁₂La₉ oxide", "nominal_atomic_percent": {"La": 2.69, "O": 70.15, "Si": 3.58, "Ta": 23.58}, "how_its_cells_were_made": "The learned potential PET-MAD-S 1.6 cooled 6 melts of about 99 atoms (starting temperature 3800 to 4500 K) at 84 to 98 K/ps, with its pressure corrected to DFT's, to 45% of their starting temperature, and then to 300 K in a few ps. VASP, in r²SCAN+rVV10 without spin, then relaxed each glass's atoms and volume at 0 K. Springs kept the hot anions from pairing. So fast a quench leaves more disorder than a real glass has, and the composition may really crystallise or unmix.", "cell": "Number 4 of 6. One cell's values scatter about the glass's.", "atoms_in_the_cell": {"La": 3, "O": 68, "Si": 3, "Ta": 23}, "structure": {"method": "A learned potential's quench, last relaxed in r²SCAN+rVV10 by our DFT code.", "cubic_cell_side_angstrom": 11.337, "positions_angstrom": {"La": [[0.05, 6.24, 5.96], [1.53, 2.51, 4.32], [3.66, 8.37, 6.68]], "O": [[2.61, 10.26, 5.08], [9.93, 10.36, 1.44], [1.53, 5.04, 1.46], [6.05, 10.83, 3.6], [8.5, 9.52, 10.79], [4.75, 8.72, 4.44], [2.42, 8.43, 11.32], [0.1, 8.09, 1.51], [5.9, 2.19, 7.62], [8.75, 8.16, 2.3], [5.79, 2.5, 1.67], [3.5, 5.92, 11.17], [8.16, 2.82, 0.25], [7.7, 8.84, 5.31], [8.09, 1.34, 2.27], [5.83, 6.97, 10.04], [1.89, 1.86, 1.81], [7.56, 6.04, 8.32], [5.16, 4.98, 8.42], [10.28, 5.18, 7.95], [3.32, 7.71, 9.1], [6.66, 0.68, 0.04], [11.11, 1.89, 8.19], [9.22, 7.0, 11.06], [6.92, 4.55, 10.32], [3.62, 3.04, 6.52], [0.77, 10.03, 3.24], [2.31, 0.91, 7.17], [0.13, 3.64, 6.06], [1.42, 0.64, 9.81], [8.75, 6.63, 5.92], [7.87, 0.23, 8.86], [1.69, 9.73, 8.37], [5.76, 7.26, 6.66], [10.56, 1.39, 0.77], [9.12, 10.86, 3.94], [7.53, 0.38, 6.2], [1.42, 5.09, 4.32], [1.5, 8.1, 5.79], [2.4, 4.4, 8.97], [7.27, 9.25, 7.93], [10.04, 5.97, 3.77], [0.69, 6.07, 10.42], [4.74, 11.33, 6.0], [3.29, 3.74, 2.99], [3.89, 0.73, 0.51], [10.4, 10.64, 8.61], [7.01, 6.82, 3.65], [0.94, 3.08, 10.84], [4.32, 5.9, 3.68], [3.71, 1.19, 3.53], [9.66, 4.71, 10.33], [8.84, 2.62, 6.45], [11.08, 8.56, 10.34], [0.18, 10.97, 6.22], [4.45, 0.46, 8.93], [0.52, 7.18, 8.23], [2.94, 6.03, 6.6], [5.04, 7.65, 1.42], [2.37, 7.5, 2.74], [11.03, 1.48, 3.52], [3.4, 9.97, 2.39], [1.23, 10.72, 0.75], [4.94, 9.53, 10.75], [9.31, 7.91, 8.45], [8.52, 2.95, 8.91], [3.45, 3.42, 0.26], [10.42, 8.44, 4.83]], "Si": [[8.36, 3.79, 10.32], [7.15, 1.87, 1.06], [6.36, 5.65, 9.3]], "Ta": [[7.65, 1.63, 7.67], [1.68, 9.16, 1.73], [2.48, 5.63, 2.96], [8.79, 9.74, 9.02], [7.52, 7.53, 7.08], [0.64, 9.6, 5.05], [9.76, 8.56, 0.76], [4.26, 7.58, 10.93], [0.72, 0.18, 8.12], [3.85, 2.42, 1.75], [1.94, 4.64, 10.95], [0.98, 1.25, 0.27], [3.55, 4.64, 7.57], [5.05, 11.33, 10.67], [5.31, 7.38, 3.26], [1.42, 8.25, 9.47], [9.83, 0.6, 2.42], [7.51, 10.59, 4.75], [10.27, 3.34, 7.41], [4.06, 10.72, 3.94], [10.29, 6.44, 9.59], [8.94, 7.32, 4.04], [4.16, 1.23, 7.19]]}}, "density": {"method": "The volume that VASP's r²SCAN+rVV10 gave after the learned potential's quench.", "known_error": "It was 4% from the measured density (root mean square) in 45 oxide glasses and dense films.", "g_per_cm3": 6.55}, "thermal_conductivity": {"method": "Calculated by the harmonic theory of Allen and Feldman, in r²SCAN+rVV10 without spin, by our plane-wave PAW DFT code. That relaxed the cell's atoms again at its volume, to 0.003 eV/Å, and found its force constants by perturbation theory, at 500 eV and Γ. They were interpolated to 4×4×4 wavevectors, with the long-ranged forces of the Born charges. A mode's diffusivity sums its couplings to the others by the heat flux, and we gave that sum's delta function a Gaussian's standard deviation of 1.1 meV, which is four spacings of the lower half of the modes. The modes have Bose–Einstein statistics, and the structure is frozen at every temperature. Anharmonicity, the long free paths of sound waves, any electrons' heat and a film's interfaces are left out.", "known_error": "It usually reads low, and it failed its check on films. For about 55 bulk oxide glasses at room temperature, it gave a median 0.8 of the measured value, and 0.65 to 1.1 for eight in ten. About a quarter of those were measured as diffusivities, which we multiplied by our own heat capacities. For 19 oxide and nitride films the median was 0.8 too, but that range was 0.5 to 1.6, and it predicted the changes between one laboratory's films no better than assuming none. In–Zn and In–Ga–Zn oxides read 0.45 to 0.75, and no oxide of Hf or Zr could be checked. Other temperatures are nearly unchecked, and the cold values can be much lower still, as Si₃N₄'s was at 100 K.", "at_300_k_w_per_m_k": 0.624, "along_x_y_and_z_at_300_k_w_per_m_k": [0.62, 0.658, 0.593], "by_temperature_w_per_m_k": {"100 K": 0.352, "150 K": 0.46, "200 K": 0.533, "250 K": 0.585, "300 K": 0.624, "400 K": 0.675, "500 K": 0.705, "600 K": 0.724}}, "dielectric_response": {"method": "Perturbation theory in r²SCAN+rVV10 by our DFT code, on a shifted 2×2×2 mesh, with the ions' part from the harmonic modes at Γ. One soft mode can dominate that part in a cell.", "known_error": "These weren't themselves checked against measurements. In 356 oxide cells both constants were a median 2% above those of a method in VASP, whose static constant erred by about 25% against measured oxides. That one was 1.6 to 1.8 times too high for five of nine films with much La or Zr, and only 0.4 to 0.6 of the four highest measured constants, those of Nb₂O₅, SrTa₂O₆, LaLuO₃ and a bismuth borate.", "electronic_dielectric_constant": 3.79, "static_dielectric_constant": 15.6, "mean_born_charges_e": {"La": 4.48, "O": -2.35, "Si": 3.98, "Ta": 5.84}}, "run_times": ["r²SCAN+rVV10 relaxation, perturbation theory with a field and Allen–Feldman sums in our DFT code (97 atoms): 581 s on 16 vCPUs (AMD EPYC)."]}